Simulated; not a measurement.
{"formula": "FeSi", "space_group": "P2_13", "property": "the elastic constants, and the bulk, shear and Young's moduli", "method": {"name": "small strains, starting from the crystal as relaxed in AM05", "program": "VASP 6.6.1", "run_in": "AM05", "as_run": ["VASP strained the relaxed crystal, in AM05."], "in_general": "The cell is strained slightly along each independent direction, its atoms are relaxed, and the elastic constants are read from the stresses, in the ground state's own method and magnetic order. The moduli are Hill's means for a dense polycrystal at 0 K. They say how a perfect crystal gives at first, and nothing of when it yields or breaks. Our DFT code, VASP or ABINIT gives the forces and stresses, and our own scripts fit the constants to them. Outside our DFT code they also relax the atoms, and they correct VASP's stress for its cutoff."}, "notes": ["VASP strained the relaxed crystal, in AM05."], "structure": {"cell": {"a": 4.396}, "sites": [["Fe", "4a", 0.1124, 0.1124, 0.1124], ["Si", "4a", 0.4086, 0.4086, 0.4086]], "relaxed_in": "AM05", "starting_structure": "a calculated one from the Materials Project"}, "values": {"bulk_modulus_in_GPa": 244, "shear_modulus_in_GPa": 158, "Young's_modulus_in_GPa": 389}, "notes_on_the_results": {"notes": ["Elastic constants in GPa (atoms relaxed under strains of about 1%): C₁₁ = 436, C₁₂ = 149, C₄₄ = 168.", "A polycrystal, by Hill's mean: bulk modulus 244 GPa, shear modulus 158 GPa, Young's modulus 389 GPa, Poisson's ratio 0.23."]}, "run_times": {"this_calculation": ["The learned potential PET-OMat, finite-difference Hessian to precondition DFT's relaxation, 2 runs (8 atoms): 14 to 15 s each on 4 vCPUs (AMD EPYC).", "VASP, AM05 relaxation in a fixed cell for the elastic constants, 2 runs (8 atoms, 16×16×16 k-mesh, 3 steps): 33 to 35 min each on 16 vCPUs (Intel Xeon).", "Together these used 18 vCPU-hours."]}}